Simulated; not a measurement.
{"formula": "Ca2Rh3PtSi4", "space_group": "P-4m2", "property": "electric field gradients and quadrupole couplings", "method": {"name": "r²SCAN", "program": "dft", "known_error": "These runs use's own PAW data, which differ from the ground state's."}, "notes": ["The gradients are for atoms at rest. Vzz is the tensor's principal value of largest size. A coupling is the size of eQVzz/h, for the isotope's tabulated quadrupole moment Q (Stone, IAEA, INDC(NDS)-0833, 2021). A site's number counts its element's sites in the structure's order.", "Spin–orbit coupling is left out, which can move the gradients at and beside Pt. In our tests it moved some heavy elements' by next to nothing, and Bi's in Bi₂Se₃ by over half.", "We haven't compared a gradient at Pt with measurement, so the known error doesn't cover it."], "structure": {"cell": {"a": 4.076, "c": 10.065}, "sites": [["Ca", "2g", 0, 0.5, 0.2557], ["Rh", "1a", 0, 0, 0], ["Rh", "2g", 0, 0.5, 0.6273], ["Pt", "1b", 0.5, 0.5, 0], ["Si", "1c", 0.5, 0.5, 0.5], ["Si", "1d", 0, 0, 0.5], ["Si", "2g", 0, 0.5, 0.8672]], "relaxed_in": "r²SCAN", "starting_structure": "a calculated one from the Alexandria database"}, "values": {"sites": {"Ca": {"Vzz_1e21_V_per_m2": 1.31, "asymmetry": 0.05, "isotope": "43Ca", "quadrupole_coupling_size_MHz": 1.29, "highest_NQR_line_MHz": 0.276}, "Rh1": {"Vzz_1e21_V_per_m2": -0.22, "asymmetry": 0.0}, "Rh2": {"Vzz_1e21_V_per_m2": -3.42, "asymmetry": 0.1}, "Pt": {"Vzz_1e21_V_per_m2": 9.25, "asymmetry": 0.0, "Vzz_axis": "along c"}, "Si1": {"Vzz_1e21_V_per_m2": -2.89, "asymmetry": 0.0}, "Si2": {"Vzz_1e21_V_per_m2": -2.92, "asymmetry": 0.0}, "Si3": {"Vzz_1e21_V_per_m2": -2.35, "asymmetry": 0.28}}}, "ground_state": {"method": "r²SCAN", "program": "dft", "energy_above_hull_meV_per_atom": 89, "magnetic_order": "none"}, "notes_on_the_results": {"notes": ["By Löwdin's projections in the DFT code, Pt's d orbitals hold 8.94 electrons, and dxy + dx²−y² − (dxz + dyz)/2 − dz² is −0.10, with z along the axis of Vzz. These counts move charge from anions to cations, so they compare only between sites with like neighbours, and to about 0.03 electron. A positive imbalance makes Vzz more positive, but uneven p orbitals, which aren't counted, often outweigh it.", "The gradient at Pt is what is left of large parts that cancel.", "At Ca, Rh1, Rh2, Si1, Si2 and Si3, a coarser mesh of k-points may change the gradient by up to a quarter, or by 0.04 × 10²¹ V/m² where it is small."]}, "run_times": {"this_property": ["r²SCAN single point with electric field gradients (10 atoms, 2,312 k-points): 2.9 min on 4 vCPUs (Intel Xeon).", "r²SCAN single point with electric field gradients on a coarser k-mesh as a check (10 atoms, 1,152 k-points): 84 s on 4 vCPUs (Intel Xeon).", "r²SCAN single point (10 atoms, 576 k-points): 31 s on 4 vCPUs (AMD EPYC).", "Together these used 19 vCPU-minutes."]}}